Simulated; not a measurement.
{"formula": "C12H16Cl2N4O5", "space_group": "P-1", "property": "effective masses", "method": {"name": "r²SCAN+rVV10 without spin–orbit coupling or phonons, as the bare bands' conductivity masses, averaged over each edge's carriers at 300 K", "program": "The DFT code and BoltzTraP2 26.3.1"}, "notes": ["A carrier's mass is the harmonic mean over directions.", "The distance to the next band is the least at one k-point, among the states within 0.1 eV of the edge.", "A density-of-states mass gives the effective density of states at 300 K, and can lie under the conductivity mass where a band isn't parabolic.", "Coordinates of k are in the reciprocal axes of the conventional cell.", "The remaining notes are on the crystal's structure and ground state.", "In a crystal of molecules, the gap in r²SCAN+rVV10 was typically 35 to 45% narrower than by G₀W₀ in our tests."], "structure": {"cell": {"a": 7.744, "b": 9.028, "c": 10.946, "alpha": 80.75, "beta": 80.99, "gamma": 83.11}, "sites": [["C", "2i", 0.0215, 0.2498, 0.3028], ["C", "2i", 0.0211, 0.713, 0.8182], ["C", "2i", 0.0703, 0.6702, 0.6074], ["C", "2i", 0.1499, 0.5985, 0.8487], ["C", "2i", 0.1575, 0.1085, 0.7258], ["C", "2i", 0.1866, 0.0702, 0.8499], ["C", "2i", 0.1923, 0.5604, 0.9775], ["C", "2i", 0.241, 0.5168, 0.7531], ["C", "2i", 0.2479, 0.0226, 0.6399], ["C", "2i", 0.3061, 0.951, 0.8864], ["C", "2i", 0.3369, 0.9091, 0.0176], ["C", "2i", 0.4023, 0.8672, 0.7939], ["H", "2i", 0.0485, 0.2254, 0.109], ["H", "2i", 0.0491, 0.6892, 0.5106], ["H", "2i", 0.0661, 0.203, 0.697], ["H", "2i", 0.1224, 0.1604, 0.3261], ["H", "2i", 0.1145, 0.135, 0.9199], ["H", "2i", 0.1449, 0.6241, 0.1408], ["H", "2i", 0.2243, 0.6929, 0.2999], ["H", "2i", 0.2313, 0.5181, 0.3228], ["H", "2i", 0.2338, 0.0398, 0.5417], ["H", "2i", 0.2631, 0.9523, 0.1835], ["H", "2i", 0.2619, 0.5004, 0.5665], ["H", "2i", 0.3988, 0.3671, 0.8548], ["H", "2i", 0.4243, 0.3503, 0.6959], ["H", "2i", 0.4171, 0.3013, 0.2565], ["H", "2i", 0.4312, 0.8443, 0.6084], ["H", "2i", 0.4479, 0.279, 0.0966], ["O", "2i", 0.109, 0.6537, 0.0537], ["O", "2i", 0.168, 0.608, 0.2817], ["O", "2i", 0.2331, 0.9889, 0.0965], ["O", "2i", 0.2935, 0.452, 0.0107], ["O", "2i", 0.4486, 0.8093, 0.0508], ["N", "2i", 0.1969, 0.5605, 0.6363], ["N", "2i", 0.3649, 0.4036, 0.7685], ["N", "2i", 0.3636, 0.906, 0.675], ["N", "2i", 0.4773, 0.2466, 0.1845], ["Cl", "2i", 0.3072, 0.8786, 0.3575], ["Cl", "2i", 0.3642, 0.3481, 0.4496]], "relaxed_in": "r²SCAN+rVV10", "starting_structure": "a measured one from the Crystallography Open Database"}, "values": {"electron_mass_mₑ": 12, "electron_masses_by_direction_mₑ": {"at 24° from [1−10]": 8.7, "at 15° from [110]": 11, "at 8° from the normal to the ab plane": 23}, "electron_density_of_states_mass_mₑ": 6.8, "effective_density_of_conduction_states_at_300_K_per_cm3": 4.4e+20, "conduction_bottom_at": "Γ", "distance_to_the_next_conduction_band_eV": 0.03, "hole_mass_mₑ": 5.4, "hole_masses_by_direction_mₑ": {"at 5° from the normal to the ac plane": 2.2, "at 23° from [101]": 11, "at 6° from [10−1]": 42}, "hole_density_of_states_mass_mₑ": 5.7, "effective_density_of_valence_states_at_300_K_per_cm3": 3.4e+20, "valence_top_at": "zone-boundary point k = (0, 0, 0.5)", "distance_to_the_next_valence_band_eV": 0.01}, "ground_state": {"method": "r²SCAN+rVV10", "program": "dft", "energy_above_hull_meV_per_atom": 156, "magnetic_order": "none"}, "notes_on_the_results": {"on_the_method": {"known_error": "We have no test on crystals of molecules or on bands as narrow as its electrons' and holes', whose masses depend strongly on the functional, and whose real carriers often hop as small polarons."}}, "run_times": {"this_property": ["r²SCAN+rVV10 single point with band energies, 5 runs (78 atoms, 18 k-points): from 40 s (bands at 42 k-points) to 2.5 min (bands at 292 k-points) on 16 vCPUs (Intel Xeon), summing to 7.8 min.", "BoltzTraP2, band interpolation and Boltzmann transport (78 atoms, 8 bands, 337 irreducible k-points): 5 s on 4 vCPUs (AMD EPYC).", "Together these used 2.1 vCPU-hours."]}}